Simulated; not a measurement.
{"formula": "CrFeGe2", "space_group": "P2_1", "property": "orbital make-up of the electronic states", "method": {"name": "r²SCAN, with Löwdin's projections of the states", "program": "our DFT code", "known_error": "In our tests on 61 crystals, our DFT code and VASP agreed within 0.05 eV on a centre and 1 point on a share nine times in ten, but another choice of orbitals often changes a share by 10 to 60% of itself, and typically moves a centre by 0.1 eV, or by 0.3 for an early metal's d and 0.7 for a metal's p."}, "notes": ["Our DFT code projects the states on free atoms' orbitals, made orthogonal by Löwdin's method, and our own script averages over energy, so counts and shares are approximate.", "A shell's centre is the mean energy of the middle 80% of its filled states, over all its element's atoms, and its marks are the means around their 10% and 90% points. Its count includes its share of the bonds, so a formally empty shell has one too.", "Energies are from the Fermi level, and states are counted down to −12 eV, or −17 for Cr 3d, Ge 4s and Ge 4p. A shell may have gaps between its marks, so its centre is a mean and needn't be a level. Weight in a distant band can pull a mark far out, and the centre too.", "Densities of states are of both spins, and are converged to about 5%, except beside narrow peaks and in dips. Those at the Fermi level are averaged over about 0.1 eV, so beside a steep edge they take in its tail.", "The rest of the states lies in shells that aren't named, such as most elements' outer s, or in no orbital, as between the atoms. Most metals' empty p shells aren't projected on, so their neighbours' counts and shares take in part of that weight.", "The remaining notes are on the crystal's structure and ground state.", "r²SCAN puts the magnetic metals Cr, Fe and Co too low in energy beside many of their compounds, so one that has been made can seem unstable, most of all where that element is among its competing phases.", "r²SCAN can give a metal moments that are too large, or that the real one lacks, and can choose the wrong order."], "values": {"filled_shells": {"Cr 3d": {"electrons_per_atom": 5.3, "centre_eV": -1.98, "lower_mark_eV": -5.2, "upper_mark_eV": -0.6}, "Fe 3d": {"electrons_per_atom": 6.8, "centre_eV": -2.53, "lower_mark_eV": -4.5, "upper_mark_eV": -0.7}, "Ge 4s": {"electrons_per_atom": 1.4, "centre_eV": -9.18, "lower_mark_eV": -12.0, "upper_mark_eV": -3.6}, "Ge 4p": {"electrons_per_atom": 2.8, "centre_eV": -4.19, "lower_mark_eV": -8.9, "upper_mark_eV": -1.3}}, "states_at_the_fermi_level_per_eV_per_atom": 0.27, "mean_states_per_eV_per_atom_in_ranges_from_the_fermi_level": {"−1.5 to 0 eV": 0.84, "−0.3 to 0 eV": 0.32, "0 to 0.3 eV": 0.31, "0 to 1.5 eV": 0.63}, "shares_at_the_fermi_level_percent": {"Fe 3d": 50, "Cr 3d": 34, "Ge 4p": 12, "Ge 4s": 1, "the rest": 3}, "states_at_the_fermi_level_per_eV_per_atom_of_its_element": {"Cr 3d": 0.37, "Fe 3d": 0.55, "Ge 4s": 0.008, "Ge 4p": 0.064}}, "structure": {"cell": {"a": 4.727, "b": 4.8, "c": 4.746, "beta": 91.26}, "sites": [["Cr", "2a", 0.1485, 0, 0.1198], ["Fe", "2a", 0.3662, 0.7252, 0.618], ["Ge", "2a", 0.1573, 0.2038, 0.5969], ["Ge", "2a", 0.3399, 0.5184, 0.0953]], "relaxed_in": "r²SCAN", "starting_structure": "a calculated one from the Materials Project"}, "ground_state": {"method": "r²SCAN", "program": "our DFT code", "energy_above_hull_meV_per_atom": 93, "magnetic_order": "ferromagnetic"}, "notes_on_the_results": {"notes": ["Within 1.5 eV of the Fermi level the density of states, per eV and atom and averaged over about 0.1 eV, is highest (1.27) at −1.40 eV. Within 1.5 eV of the Fermi level it is lowest (0.27) at −0.05 eV."]}, "run_times": {"this_property": ["Our DFT code, r²SCAN single point with density of states (8 atoms, 8×8×8 k-mesh, 14×14×14 k-mesh for the density of states, spin-polarised): 2.8 min on 16 vCPUs (AMD EPYC)."]}}